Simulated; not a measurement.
{"formula": "S", "space_group": "P2_12_12_1", "property": "refractive index and optical absorption", "method": {"name": "r²SCAN+rVV10 by independent particles, moved to HSE06's gap, without excitons, local fields, phonons or spin–orbit coupling", "program": "dft", "known_error": "In our tests on 54 crystals with direct gaps over 1.2 eV, it missed the refractive index measured below the gap by 3% on average, while Abbe numbers were about a quarter too high, and absorption near the edge was often only half the measured."}, "notes": ["Local fields would lower the index and the absorption most for light polarised perpendicular to its chains.", "The onsets share the error of HSE06's gap. In our tests on 150 semiconductors to which it gave 1 to 4 eV, HSE06 missed the measured gap by 0.3 eV on average, and was up to about 1 eV too narrow in ionic ones.", "The remaining notes are on the crystal's structure and ground state.", "A crystal with this formula and space group has been made, but this one began from another, predicted structure, and needn't have the same arrangement of atoms.", "Another structure of this formula, a measured one (COD 9011362) in space group Fddd, made of separate S₈ molecules, lies 29 meV per atom below the crystal.", "The gap in r²SCAN+rVV10 is typically 20 to 30% too narrow, by our tests."], "caution": "The crystal's structure or ground state is in some doubt; see the notes after the results.", "values": {"refractive_index_at_long_wavelengths": 2.34, "electronic_permittivity": 5.48, "refractive_index_at_589_nm": 2.49, "refractive_index_at_589_nm_by_polarisation": {"along a": 2.64, "along b": 2.56, "along c": 2.26}, "birefringence_at_long_wavelengths": 0.301, "birefringence_at_589_nm": 0.376, "abbe_number": null, "onset_of_direct_absorption_at_1_per_μm_eV": 2.86, "onset_above_band_gap_eV": 0.32, "onset_of_direct_absorption_at_10_per_μm_eV": 3.48, "direct_absorption_at_589_nm_per_μm": 0, "efficiency_of_an_ideal_solar_cell_0.5_μm_thick_by_direct_absorption_percent": 6.8}, "measured": ["Measured on S (amorphous): refractive index 1.998 (at 589 nm, 298 K).", "Measured on S (Fddd): refractive index 2 (optical frequencies).", "Measured on S (α, orthorhombic, Fddd): refractive index 2.0377 (at 589 nm, orthorhombic).", "Measured on S (orthorhombic, Fddd): refractive index 2.04 (at 589 nm, single value).", "Measured on S (Fddd): refractive index 2.038 (native sulphur).", "Measured on S (rhombic, Fddd): size of the birefringence 0.29 (at 589 nm).", "Measured on S (orthorhombic, Fddd): size of the birefringence 0.282 (mean value)."], "structure": {"cell": {"a": 7.056, "b": 6.782, "c": 8.197}, "sites": [["S", "4a", 0.0083, 0.156, 0.0868], ["S", "4a", 0.2372, 0.576, 0.3041], ["S", "4a", 0.2883, 0.7686, 0.1086], ["S", "4a", 0.2505, 0.0458, 0.2005]], "relaxed_in": "r²SCAN+rVV10", "starting_structure": "a calculated one from the Alexandria database"}, "ground_state": {"method": "r²SCAN+rVV10", "program": "dft", "energy_above_hull_meV_per_atom": 29, "magnetic_order": "none"}, "notes_on_the_results": {"notes": ["Every transition is moved up by 0.80 eV, which makes the least direct gap 2.59 eV, as in HSE06. The band gap in HSE06 is 2.54 eV, and without phonons nothing is absorbed between the two.", "The transition across r²SCAN+rVV10's least direct gap, at Γ, is weak: its Kane energy 2|p|²/m is 0.01 eV, as a mean over polarisations (0.00 along a, 0.00 along b and 0.03 along c). The first transition at that point whose mean Kane energy is 1 eV or more lies 1.09 eV higher.", "Some polarisation reaches 1 per μm at 2.72 eV, and at 2.95 eV all of them do, a spread of 0.23 eV. By axis, it is first reached at 2.88 eV along a, 2.72 eV along b and 2.95 eV along c.", "Up to 10 eV, the mean ε₂, smoothed by 0.1 eV, has peaks of 7.3 at 5.2 eV and 4.3 at 7.0 eV.", "The mean index rises by 0.1478 from 656 to 486 nm, for an Abbe number of 10.1, which doesn't count, since the crystal absorbs at or near those wavelengths.", "Sunlight (AM1.5G) offers 5.7 mA/cm² above the band gap of 2.54 eV, of which a film 500 nm thick on a mirror, with no reflection at its front, absorbs 3.3. With only the radiative loss of a perfect absorber with that gap, a film's efficiency would be 6.8%.", "The remaining notes are on the crystal's structure and ground state.", "The crystal's relaxation moved far from the starting structure."]}, "run_times": {"this_property": ["HSE06 single point with band energies (16 atoms, 36 k-points, bands at 4 k-points): 19 s on 16 vCPUs (AMD EPYC).", "r²SCAN+rVV10 single point with independent-particle optics (16 atoms, 48 k-points, 24-point k-mesh for the optics, 120 bands, k·p interpolation between the k-points): 35 s on 4 vCPUs (AMD EPYC).", "r²SCAN+rVV10 single point with independent-particle optics (16 atoms, 48 k-points, 1 k-point for the optics, 28 empty bands): 22 s on 4 vCPUs (AMD EPYC).", "Together these used 8.9 vCPU-minutes."]}}